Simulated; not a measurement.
{"formula": "NiMnTeS", "space_group": "R3m", "property": "lattice thermal conductivity", "of": {"temperature_K": 300}, "method": {"name": "the phonons' Boltzmann equation with three-phonon, four-phonon and isotope scattering but none by electrons or spins, and wave-like tunnelling between branches, on forces from r²SCAN+rVV10", "program": "The DFT code, phono3py 4.13 and FourPhonon 1.3, with our own scripts for the force constants", "known_error": "In our test on six metals, against the lattice's part in published calculations that have the electrons' scattering, three came within 15% and three were about 2 to 4 times too high, and four carbides and nitrides that we checked for their high values were 4 to 9 times too high."}, "notes": ["The crystal is taken as perfectly ordered, and any mixing of its elements on one kind of site, as in a solid solution, would usually lower the conductivity, and greatly if their masses differ widely.", "The conductivity is a mean over directions, for the perfect lattice as it is at 0 K, whether or not that survives to this temperature.", "The force constants were fitted to the forces in 108 randomly displaced supercells, without the long-range forces of Born charges, which need a gap.", "Across weak bonds the value is the least sure: in three layered crystals, other random supercells moved it by 11 to 24%, and the ratio of the best direction to the worst by up to 37%.", "The forces are those of the antiferromagnetic state that was calculated, at 0 K. Heat that the spins carry is left out, and so is their scattering of phonons. That scattering would lower the lattice's part, above all where the spins are disordered.", "The strongest bonds set the cubic forces' share, which says little of a loosely held atom.", "The carriers' medians are weighted by the heat that each mode carries, and that of the free path needn't be the product of the other two. These medians follow whichever modes still carry the heat, so more scattering can raise them.", "The carriers' speed along a direction is only its part that way, and the figures that name no direction are of the mean.", "Branches are counted from the lowest at each wavevector.", "The phonons' mesh has 3,249 wavevectors, and a listed mode's share of the heat is that of all its equivalent wavevectors together. The modes nearest Γ also stand for the longer waves that the mesh misses, so their shares, and those of the lowest frequencies, depend on the mesh.", "Tunnelling between branches is in the conductivity, and is left out of the shares of the heat and of the medians.", "The grains' walls are taken to scatter every phonon. The values by axis within one grain include tunnelling.", "The heat capacity and the diffusivity too are the vibrations' alone.", "The supercells' electrons are smeared by 0.2 eV, which weakens any anomaly that comes from the Fermi surface.", "Wavevectors q are in the reciprocal axes of the conventional cell.", "The values leave out spin–orbit coupling.", "The remaining notes are on the crystal's structure and ground state.", "Without a U, r²SCAN+rVV10 can turn an insulating sulfide or selenide with moments into a metal, as r²SCAN did GaV₄S₈ in our tests, though most such metals had no gap in HSE06 either.", "r²SCAN+rVV10 can give a metal moments that are too large, or that the real one lacks, and can choose the wrong order."], "caution": "Some of these results are doubtful; see the notes after them.", "structure": {"cell": {"a": 3.881, "c": 18.917}, "sites": [["Ni", "3a", 0, 0, 0], ["Mn", "3a", 0, 0, 0.4025], ["Te", "3a", 0, 0, 0.6115], ["S", "3a", 0, 0, 0.117]], "relaxed_in": "r²SCAN+rVV10", "starting_structure": "a calculated one from the Alexandria database"}, "values": {"conductivity_W_per_m_K": 3.5, "conductivity_by_axis_W_per_m_K": {"a": 4.6, "b": 4.6, "c": 1.2}, "isotopically_pure_conductivity_W_per_m_K": 3.5, "conductivity_in_100_nm_grains_W_per_m_K": 2.3, "conductivity_by_axis_within_one_100_nm_grain_W_per_m_K": {"a": 3.1, "b": 3.1, "c": 0.72}, "frequency_below_which_heat_is_carried_in_100_nm_grains_cm-1": {"50%": 41, "90%": 92}, "percent_of_heat_by_the_lowest_three_branches_in_100_nm_grains": 94, "lattice_thermal_diffusivity_mm2_per_s": 1.8, "isochoric_heat_capacity_MJ_per_m3_K": 1.88, "heat_carriers": {"median_free_path_nm": 34, "median_speed_km_per_s": 1.9, "median_lifetime_ps": 18, "percent_of_heat_capacity_that_carries_half_the_heat": 1.4}, "heat_carriers_along_the_best_direction": {"median_speed_km_per_s": 1.6, "median_lifetime_ps": 15, "percent_of_heat_capacity_that_carries_half_the_heat": 0.96}, "heat_carriers_along_the_worst_direction": {"median_speed_km_per_s": 1.1, "median_lifetime_ps": 31, "percent_of_heat_capacity_that_carries_half_the_heat": 0.25}, "frequency_below_which_heat_is_carried_cm-1": {"50%": 35, "90%": 84}, "percent_of_heat_by_frequency_cm-1": {"0 to 10": 6, "10 to 20": 9, "20 to 30": 26, "30 to 40": 20, "40 to 50": 11, "50 to 60": 11, "60 to 70": 5, "70 to 80": 2, "80 to 90": 2, "90 to 100": 3, "over 100": 5}, "percent_of_heat_by_branch": {"1": 21, "2": 33, "3": 41, "4": 1, "5": 1, "6": 1, "7 to 12": 1}, "modes_that_carry_the_most_heat": [{"branch": 3, "at": "q = (1/19, 0, 0)", "equivalent_wavevectors": 6, "frequency_cm-1": 20, "speed_km_per_s": 3.7, "lifetime_ps": 97, "percent_of_heat": 6.4}, {"branch": 3, "at": "q = (0, 1/19, 1/3)", "equivalent_wavevectors": 6, "frequency_cm-1": 23, "speed_km_per_s": 3.2, "lifetime_ps": 59, "percent_of_heat": 2.8}, {"branch": 3, "at": "q = (1/19, 0, 1/3)", "equivalent_wavevectors": 6, "frequency_cm-1": 22, "speed_km_per_s": 3.1, "lifetime_ps": 61, "percent_of_heat": 2.7}, {"branch": 3, "at": "q = (1/19, 1/19, 1/3)", "equivalent_wavevectors": 12, "frequency_cm-1": 35, "speed_km_per_s": 3.4, "lifetime_ps": 29, "percent_of_heat": 2.4}, {"branch": 2, "at": "q = (1/19, 0, 0)", "equivalent_wavevectors": 6, "frequency_cm-1": 7, "speed_km_per_s": 1.5, "lifetime_ps": 180, "percent_of_heat": 1.9}, {"branch": 1, "at": "q = (1/19, 0, 0)", "equivalent_wavevectors": 6, "frequency_cm-1": 6, "speed_km_per_s": 1.8, "lifetime_ps": 110, "percent_of_heat": 1.7}, {"branch": 3, "at": "q = (1/19, 1/19, 0)", "equivalent_wavevectors": 6, "frequency_cm-1": 34, "speed_km_per_s": 3.5, "lifetime_ps": 33, "percent_of_heat": 1.6}, {"branch": 2, "at": "q = (0, 1/19, 1/3)", "equivalent_wavevectors": 6, "frequency_cm-1": 14, "speed_km_per_s": 2.0, "lifetime_ps": 58, "percent_of_heat": 1.1}], "heat_capacity_weighted_anharmonic_linewidth_percent_of_frequency": 2.6, "cubic_forces_at_classical_thermal_displacements_percent_of_harmonic": 24, "four_phonon_percent_of_heat_carrying_phonons_scattering": 14, "tunnelling_percent_of_conductivity": 2}, "ground_state": {"method": "r²SCAN+rVV10", "program": "dft", "energy_above_hull_meV_per_atom": 126, "magnetic_order": "antiferromagnetic"}, "notes_on_the_results": {"notes": ["Its phonons live so long that scattering by electrons, which is left out, may well dominate. So the conductivity may be several times too high, and fall too fast with temperature.", "In r²SCAN+rVV10 the crystal has no gap, or one of under 0.1 eV. Heat that electrons carry, which is most of a good metal's, is left out, and so is their scattering of phonons. In our test, InAs, InSb and black phosphorus, whose calculated gaps are under 0.1 eV, came within 13% of their measured conductivities. Cu, TiC and θ-TaN came within 15% of the lattice's part in published calculations that have that scattering, but W was 4 times as high. Al was about 2 to 3.5 times as high as published even without it. TiN, HfN, TaC and NbC, which were checked for their high values, were 4 to 9 times as high as published lattice parts.", "The conductivity would be 19% higher without four-phonon scattering, and 6% lower in the relaxation-time approximation.", "Our own correction for the longest sound waves, which phono3py's mesh samples poorly, gives 9% of the conductivity.", "By the fitted force constants, the lowest optical mode at Γ is 103 cm⁻¹, moving the atoms mostly perpendicular to c, with 40% of its kinetic energy on Mn, 32% on Te and 26% on S; and the lowest mode of the waves that double the cell, at q = (0, 0, 3/2), is 20 cm⁻¹, moving the atoms mostly perpendicular to c, with 48% of its kinetic energy on Te, 22% on Ni, 20% on Mn and 11% on S. Under 40 cm⁻¹ the fit can be off by tens of cm⁻¹, and can hide a weak instability. A mode can be low because its atoms are heavy, so these shares needn't show which atom is held most loosely.", "A separate calculation of its harmonic spectrum, by frozen waves, found no imaginary mode at its own wavevectors."]}, "run_times": {"this_property": ["Drawing of randomly displaced supercells: 1 s on 4 vCPUs (AMD EPYC).", "r²SCAN+rVV10 single point, 112 runs (spin-polarised): from 26 s (32 atoms, 32 k-points) to 2.9 min (40 atoms, 28 k-points) on 16 vCPUs, summing to 2.3 h.", "phono3py and FourPhonon, phonon Boltzmann transport with three-phonon scattering and randomly sampled four-phonon processes, after a fit of force constants to given forces (4 atoms, 3,249 three-phonon q-points): 2.7 min on 16 vCPUs (AMD EPYC).", "Together these used 37 vCPU-hours."]}}